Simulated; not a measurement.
{"formula": "CsFe4HC13O13", "space_group": "Cc", "property": "effective masses", "method": {"name": "r²SCAN+rVV10 without spin–orbit coupling or phonons, as the bare bands' conductivity masses, averaged over each edge's carriers at 300 K", "program": "The DFT code and BoltzTraP2 26.3.1"}, "notes": ["A carrier's mass is the harmonic mean over directions.", "The distance to the next band is the least at one k-point, among the states within 0.1 eV of the edge.", "A density-of-states mass gives the effective density of states at 300 K, and can lie under the conductivity mass where a band isn't parabolic.", "Values are capped at 50 mₑ. A heavier mass is only rough, and the interpolation's noise can make it far too light.", "Coordinates of k are in the reciprocal axes of the conventional cell.", "The remaining notes are on the crystal's structure and ground state.", "The gap in r²SCAN+rVV10 is typically 20 to 30% too narrow, by our tests."], "caution": "Some of these results are doubtful; see the notes after them.", "structure": {"cell": {"a": 9.373, "b": 13.875, "c": 14.816, "beta": 92.89}, "sites": [["Cs", "4a", 0.0005, 0.0473, 0.0022], ["Fe", "4a", 0.0158, 0.3293, 0.6935], ["Fe", "4a", 0.2092, 0.2874, 0.8182], ["Fe", "4a", 0.3033, 0.2523, 0.2715], ["Fe", "4a", 0.4702, 0.1267, 0.3599], ["H", "4a", 0.4915, 0.0762, 0.2612], ["C", "4a", 0.0051, 0.2303, 0.6209], ["C", "4a", 0.0246, 0.2398, 0.8047], ["C", "4a", 0.105, 0.4504, 0.9034], ["C", "4a", 0.1895, 0.3666, 0.6713], ["C", "4a", 0.1792, 0.2709, 0.356], ["C", "4a", 0.2141, 0.1556, 0.2205], ["C", "4a", 0.2357, 0.2398, 0.926], ["C", "4a", 0.2321, 0.3361, 0.1908], ["C", "4a", 0.3037, 0.1965, 0.7643], ["C", "4a", 0.3316, 0.0429, 0.3652], ["C", "4a", 0.348, 0.3755, 0.8243], ["C", "4a", 0.4369, 0.0862, 0.1178], ["C", "4a", 0.432, 0.1848, 0.4611], ["O", "4a", 0.0023, 0.1653, 0.5724], ["O", "4a", 0.0916, 0.2799, 0.4069], ["O", "4a", 0.1469, 0.0944, 0.1869], ["O", "4a", 0.1806, 0.493, 0.4374], ["O", "4a", 0.1833, 0.3892, 0.1385], ["O", "4a", 0.2436, 0.014, 0.8723], ["O", "4a", 0.2458, 0.2079, 0.9979], ["O", "4a", 0.2869, 0.3962, 0.6343], ["O", "4a", 0.3674, 0.1378, 0.7295], ["O", "4a", 0.3909, 0.0291, 0.0683], ["O", "4a", 0.4073, 0.2228, 0.5276], ["O", "4a", 0.444, 0.4272, 0.8308], ["O", "4a", 0.4617, 0.3384, 0.3179]], "relaxed_in": "r²SCAN+rVV10", "starting_structure": "a measured one from the Crystallography Open Database"}, "values": {"electron_mass_mₑ": "over 50", "electron_masses_by_direction_mₑ": {"at 5° from the normal to the ab plane": "over 50", "along b": "over 50", "at 5° from a": "over 50"}, "electron_density_of_states_mass_mₑ": 21, "effective_density_of_conduction_states_at_300_K_per_cm3": 2.4e+21, "conduction_bottom_at": "zone-boundary point k = (0, 1, 0)", "distance_to_the_next_conduction_band_eV": 0.0, "hole_mass_mₑ": "over 50", "hole_masses_by_direction_mₑ": {"along b": "over 50", "along a": "over 50", "normal to the ab plane": "over 50"}, "hole_density_of_states_mass_mₑ": 24, "effective_density_of_valence_states_at_300_K_per_cm3": 2.9e+21, "valence_top_at": "Γ", "distance_to_the_next_valence_band_eV": 0.0}, "ground_state": {"method": "r²SCAN+rVV10", "program": "dft", "energy_above_hull_meV_per_atom": 389, "magnetic_order": "none"}, "notes_on_the_results": {"notes": ["The conduction band comes within 0.02 eV of its bottom at Γ too.", "Electrons, whose edge lies at the zone-boundary point k = (0, 1, 0): 91 mₑ at 5° from the normal to the ab plane, 180 along b and 410 at 5° from a, with a harmonic mean of 160. Their band comes within 0.02 eV of that edge at Γ, where the gap counts as direct. Their density-of-states mass, with all bands and valleys, is 21.0 mₑ. At the edge's own wavevector, the next band lies 0.04 eV higher. Among the states within 0.1 eV of the edge, that vertical distance falls to zero.", "Holes, whose edge lies at Γ: 130 mₑ along b, 260 along a and 4700 normal to the ab plane, with a harmonic mean of 260. Their density-of-states mass, with all bands and valleys, is 23.7 mₑ. Two bands meet at the edge, to within 5 meV.", "The interpolation failed our checks on a uniform k-mesh of 60 points, so these masses are from one of 180, with any finer points near the band edges.", "The remaining notes are on the crystal's structure and ground state.", "Its volume ends 6% smaller than in the measured structure from which it began."], "on_the_method": {"known_error": "We have no test on bands as narrow as its electrons' and holes', whose masses depend strongly on the functional, and whose real carriers often hop as small polarons."}}, "run_times": {"this_property": ["r²SCAN+rVV10 single point with band energies, 9 runs (64 atoms, 12 k-points): from 12 s (bands at 1 k-point) to 7.7 min (bands at 320 k-points) on 16 vCPUs (AMD EPYC), summing to 29 min.", "BoltzTraP2, band interpolation and Boltzmann transport, 2 runs (64 atoms, 6 bands): 2 s (22 irreducible k-points) and 3 s (69 irreducible k-points) on 4 vCPUs (AMD EPYC).", "Together these used 7.7 vCPU-hours."]}}